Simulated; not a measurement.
{"formula": "MgZn3O4", "space_group": "Cm", "property": "point defect", "of": {"defect": "Cl on O's site", "site": ["O", "2a", 0.3064, 0, 0.3042]}, "method": {"name": "HSE06 supercell at one k-point, with the atoms held where r²SCAN left them after a search in PBEsol, and corrected for its size", "program": "VASP 6.6.1, with our DFT code for the band gap and the permittivities, and pydefect 0.10.1 for the correction", "known_error": "Twenty donors' levels were 0.13 eV from measured ones on average, but the eight deeper than 0.1 eV were 0.3 off and the worst 1.2."}, "notes": ["Only the nearest neighbours are listed, so longer bonds may be left out.", "The remaining notes are on the crystal's structure and ground state.", "The gap of an oxide of Zn, Cd, In or tetravalent Sn in r²SCAN is often half the real one."], "caution": "Some of these results are doubtful; see the notes after them.", "structure": {"cell": {"a": 11.784, "b": 3.25, "c": 5.609, "beta": 118.43}, "sites": [["Mg", "2a", 0, 0, 0], ["Zn", "2a", 0.2474, 0, 0.9094], ["Zn", "2a", 0.4985, 0, 0.495], ["Zn", "2a", 0.7481, 0, 0.4147], ["O", "2a", 0.0565, 0, 0.7219], ["O", "2a", 0.3064, 0, 0.3042], ["O", "2a", 0.5571, 0, 0.2204], ["O", "2a", 0.8096, 0, 0.8084]], "relaxed_in": "r²SCAN", "starting_structure": "a calculated one from the Materials Project"}, "values": {"host_band_gap_eV": 3.08, "stable_charges": [1, 0], "transition_levels": [{"charges": "+1/0", "above_valence_band_eV": 3.02, "below_conduction_band_eV": 0.05, "kind": "shallow donor"}]}, "ground_state": {"method": "r²SCAN", "program": "our DFT code", "energy_above_hull_meV_per_atom": 25, "magnetic_order": "none"}, "notes_on_the_results": {"notes": ["Charges from +1 to −1 were calculated, in a supercell of 72 atoms whose images lie 9.8 Å apart. There, at one mean-value k-point, away from Γ, VASP relaxed ten defect structures with PBEsol, and then, with r²SCAN, the best at each charge that the defect held. A relaxation stops, often at its first step in the second functional, once it is predicted to gain under 4 meV more in the first or 8 meV in the second, and that gain is counted. One that runs out of steps may have up to 50 meV left. The size correction (after Kumagai and Oba) uses a static permittivity of 7.6 to 8.6 by axis. Of three sites it is on the one that is lowest at a charge of +1, by 0.19 and 0.66 eV in PBEsol. Its other charges were started only there, and on another site its levels may differ. Of the four sites that O has, only three were calculated.", "VASP then ran HSE06 on two of the defect's structures and on the perfect cell, with the atoms held. Those are the states that were stable in r²SCAN or might become so, and the hybrid hasn't tested any other charge. The valence-band top is the perfect cell's highest level, moved by r²SCAN's step from its k-point to the true top, and the gap of 3.1 eV is HSE06's by our DFT code.", "As the Fermi level rises through the gap, the defect's charge goes from +1 to 0. (+1/0) is shallow: no deeper state of its electron was found, and a hydrogen-like model with a calculated band mass of 0.25 free-electron masses binds it by roughly 0.054 eV. No negative state was found to be stable in the gap.", "Counting from the valence-band top, the study from r²SCAN's energies, in the same gap, has (+1/0) shallow, about 0.054 eV from the conduction-band bottom by a hydrogen-like model.", "At a charge of +1, it has 4 Zn at 2.36 to 2.41 Å, where O had 4 Zn at 1.98 Å.", "In HSE06 some of the charge is in a band at a charge of 0, so that state is left out.", "At a charge of −1 the extra electrons spread widely from each of the search's usual starting structures that settled in PBEsol, whose conduction band lies too low. So four distorted starting structures were relaxed again at a k-point where that band lies 0.98 eV higher. None gave a settled structure with those electrons localised in the gap. A DX centre isn't ruled out.", "These further numbers aren't settled. A state at a charge of 0 isn't counted, since some of the charge is in a band. If it is counted, then by HSE06's own states, at +1 and 0, (+1/0) lies 0.49 eV inside the conduction band. The energy of so spread an electron depends on the cell. At its one k-point, the perfect crystal's lowest empty level lies 0.84 eV above the conduction-band bottom, and the electron gains up to 0.15 eV by exchange with itself.", "A shallow level's depth isn't the hybrid's own, since the model takes its mass and permittivity from the study in r²SCAN. HSE06 often makes so wide a gap too narrow, by a few tenths of an eV or, in the widest, by over 2 eV, so levels may lie further from one edge or both than is given, and one just inside the true gap may be missed."]}, "run_times": {"this_property": ["Our DFT code, r²SCAN single point (8 atoms, 96 k-points): 5 s on 4 vCPUs (AMD EPYC 9R45).", "Our DFT code, HSE06 single point with band energies (8 atoms, 108 k-points, bands at 1 k-point): 26 s on 16 vCPUs (AMD EPYC).", "Our DFT code, r²SCAN single point with band energies (8 atoms, 225 k-points, bands at 4 k-points): 7 s on 4 vCPUs (Intel Xeon 6975P-C).", "Our DFT code, r²SCAN DFPT Γ-point phonons, permittivity and Born charges with their ground state (8 atoms, 160 k-points, further k-points of its own for the field's response): 1.8 min on 4 vCPUs (AMD EPYC 9R45).", "pydefect, finite-size charge corrections, 10 runs: 2 to 3 s each on 4 vCPUs, summing to 23 s.", "Its runs, timed or not, include those on the perfect crystal, and the semilocal search for the defect's structures."]}}